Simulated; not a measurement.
{"formula": "C13H13NO3S", "space_group": "P-1", "property": "refractive index and optical absorption", "method": {"name": "r²SCAN+rVV10 by independent particles, moved to HSE06's gap, without excitons, local fields, phonons or spin–orbit coupling", "program": "dft", "known_error": "In our tests on three crystals of molecules or rare-gas atoms the refractive index was 6 to 9% too high, partly because their relaxed cells are denser than the measured ones."}, "notes": ["Local fields, which are strong in a molecule or a molecular ion, would lower the index most along its bonds, and can halve the birefringence, though they hardly changed a carbonate's.", "The onsets rest on HSE06's gap, which is too narrow in such crystals, and leave out excitons, which lower a real edge and so take back much of that error, or reverse it. In our two tests, that gap lay 0.3 and 0.4 eV above the measured edge of absorption.", "Coordinates of k are in the reciprocal axes of the conventional cell.", "The remaining notes are on the crystal's structure and ground state.", "In a crystal of molecules, the gap in r²SCAN+rVV10 was typically 35 to 45% narrower than by G₀W₀ in our tests."], "structure": {"cell": {"a": 8.103, "b": 8.698, "c": 8.875, "alpha": 101.6, "beta": 99.91, "gamma": 102.48}, "sites": [["C", "2i", 0.0268, 0.2452, 0.398], ["C", "2i", 0.0396, 0.0945, 0.3189], ["C", "2i", 0.0971, 0.0428, 0.7083], ["C", "2i", 0.1218, 0.7416, 0.5474], ["C", "2i", 0.1312, 0.7583, 0.0474], ["C", "2i", 0.1711, 0.6494, 0.134], ["C", "2i", 0.2447, 0.027, 0.6544], ["C", "2i", 0.2588, 0.8784, 0.5729], ["C", "2i", 0.259, 0.8968, 0.0546], ["C", "2i", 0.3373, 0.6764, 0.2243], ["C", "2i", 0.3597, 0.5325, 0.8007], ["C", "2i", 0.4253, 0.9268, 0.1463], ["C", "2i", 0.4653, 0.8164, 0.231], ["H", "2i", 0.001, 0.7377, 0.9779], ["H", "2i", 0.0739, 0.5423, 0.1347], ["H", "2i", 0.0901, 0.1612, 0.7701], ["H", "2i", 0.1317, 0.625, 0.4832], ["H", "2i", 0.1338, 0.3513, 0.4165], ["H", "2i", 0.1566, 0.0841, 0.279], ["H", "2i", 0.2291, 0.9843, -0.0101], ["H", "2i", 0.2702, 0.4656, 0.6889], ["H", "2i", 0.3229, 0.6418, 0.8513], ["H", "2i", 0.3761, 0.871, 0.5324], ["H", "2i", 0.3647, 0.4553, 0.8833], ["H", "2i", 0.4525, 0.6191, 0.4264], ["H", "2i", 0.4768, 0.9643, 0.8474], ["O", "2i", 0.312, 0.3259, 0.0858], ["O", "2i", 0.3757, 0.1676, 0.6766], ["O", "2i", 0.4452, 0.3144, 0.3559], ["N", "2i", 0.3753, 0.5661, 0.3157], ["S", "2i", 0.4319, 0.4034, 0.2352]], "relaxed_in": "r²SCAN+rVV10", "starting_structure": "a measured one from the Crystallography Open Database"}, "values": {"refractive_index_at_long_wavelengths": 1.76, "electronic_permittivity": 3.09, "refractive_index_at_589_nm": 1.8, "refractive_index_at_589_nm_by_polarisation": {"at 18° from c": 1.67, "at 32° from b": 1.82, "at 46° from a": 1.9}, "birefringence_at_long_wavelengths": 0.204, "birefringence_at_589_nm": 0.23, "abbe_number": 26, "onset_of_direct_absorption_at_1_per_μm_eV": 4.79, "onset_above_band_gap_eV": 0.02, "onset_of_direct_absorption_at_10_per_μm_eV": 4.92, "direct_absorption_at_589_nm_per_μm": 0, "efficiency_of_an_ideal_solar_cell_0.5_μm_thick_by_direct_absorption_percent": 0.0}, "ground_state": {"method": "r²SCAN+rVV10", "program": "dft", "energy_above_hull_meV_per_atom": 222, "magnetic_order": "none"}, "notes_on_the_results": {"notes": ["Every transition is moved up by 0.80 eV, which makes the least direct gap 4.79 eV, as in HSE06. The band gap in HSE06 is 4.77 eV, and without phonons nothing is absorbed between the two.", "The transition across r²SCAN+rVV10's least direct gap, at a point near k = (0.43, −0.39, 0.2), is weak: its Kane energy 2|p|²/m is 0.19 eV, as a mean over polarisations. The first transition at that point whose mean Kane energy is 1 eV or more lies 0.64 eV higher.", "Some polarisation reaches 1 per μm at 4.79 eV, and at 4.95 eV all of them do, a spread of 0.15 eV. The first polarisation lies at 40° from b and the last at 14° from a, 88° apart.", "Up to 12 eV, the mean ε₂, smoothed by 0.1 eV, has peaks of 4.2 at 5.7 eV and 5.7 at 6.3 eV.", "The remaining notes are on the crystal's structure and ground state.", "Its volume ends 7% smaller than in the measured structure from which it began. The calculation leaves out thermal and zero-point expansion."]}, "run_times": {"this_property": ["HSE06 single point with band energies (62 atoms, 18 k-points, bands at 8 k-points): 59 s on 32 vCPUs (Intel Xeon).", "r²SCAN+rVV10 single point with independent-particle optics (62 atoms, 36 k-points, 239 bands, k·p interpolation between the k-points): 57 s on 16 vCPUs (Intel Xeon).", "r²SCAN+rVV10 single point with independent-particle optics (62 atoms, 36 k-points, 1 k-point for the optics, 92 empty bands): 44 s on 16 vCPUs (Intel Xeon).", "Together these used 58 vCPU-minutes."]}}